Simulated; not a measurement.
{"formula": "Li3RuO4", "space_group": "P2/c", "property": "lattice thermal conductivity", "of": {"temperature_K": 300}, "method": {"name": "the phonons' Boltzmann equation with three-phonon, four-phonon and isotope scattering but none by spins, and wave-like tunnelling between branches, on forces from r²SCAN", "program": "The DFT code, phono3py 4.13 and FourPhonon 1.3, with our own scripts for the force constants", "known_error": "In our test of r²SCAN near 300 K on 7 crystals with such strongly damped phonons, it was typically a factor of 1.4 from the measured value, and mostly too low. None of those was a metal or a magnet, or held hydrogen."}, "notes": ["The conductivity is a mean over directions, for the perfect lattice as it is at 0 K, whether or not that survives to this temperature.", "The force constants were fitted to the forces in 46 randomly displaced supercells, with Born charges found by perturbation theory with PBEsol+U, on the crystal as relaxed in that, with a U of 3.5 eV on Ru.", "The forces are those of the antiferromagnetic state that was calculated, at 0 K. Heat that the spins carry is left out, and so is their scattering of phonons. That scattering would lower the lattice's part, above all where the spins are disordered. In our test at 300 K, MnF₂, MnO and MnTe, and NiO and Fe₂O₃ with a U, came out at 0.7 to 1.4 times their measured conductivities, but Cr₂O₃ at 3.4 times.", "The strongest bonds set the cubic forces' share, which says little of a loosely held atom.", "The carriers' medians are weighted by the heat that each mode carries, and that of the free path needn't be the product of the other two. These medians follow whichever modes still carry the heat, so more scattering can raise them.", "Branches are counted from the lowest at each wavevector.", "The phonons' mesh has 567 wavevectors, and a listed mode's share of the heat is that of all its equivalent wavevectors together. The modes nearest Γ also stand for the longer waves that the mesh misses, so their shares, and those of the lowest frequencies, depend on the mesh. The four-phonon rates are sampled at random, so the lifetime and share of a mode that is scattered mostly that way can be far off.", "Tunnelling between branches is in the conductivity, and is left out of the shares of the heat and of the medians.", "This cell is nearly made up of copies of a smaller one, whose branches it folds together, so tunnelling's share isn't settled. In our test, on structures that a learned potential relaxed and with its forces, practically pure MgO, Si and AlN in cells of 16 to 64 atoms got 11 to 25% less conductivity than in their own cells, and up to 22% of it counted as tunnelling, against under 1%.", "An element's sites are numbered in the order in which the structure lists them.", "The heat capacity and the diffusivity too are the vibrations' alone.", "Wavevectors q are in the reciprocal axes of the conventional cell.", "The remaining notes are on the crystal's structure and ground state.", "r²SCAN can choose the wrong magnetic order, or give one to a crystal that really has none."], "caution": "Some of these results are doubtful; see the notes after them.", "structure": {"cell": {"a": 5.085, "b": 5.857, "c": 5.077, "beta": 110.24}, "sites": [["Li", "2e", 0, 0.1051, 0.25], ["Li", "2e", 0, 0.6345, 0.25], ["Li", "2f", 0.5, 0.879, 0.25], ["Ru", "2f", 0.5, 0.3553, 0.25], ["O", "4g", 0.2574, 0.1377, 0.0198], ["O", "4g", 0.2748, 0.3893, 0.4939]], "relaxed_in": "r²SCAN", "starting_structure": "a measured one from the Crystallography Open Database"}, "values": {"conductivity_W_per_m_K": 3.7, "conductivity_by_axis_W_per_m_K": {"a": 3.4, "b": 3.4, "c": 4.1}, "isotopically_pure_conductivity_W_per_m_K": 3.7, "conductivity_in_100_nm_grains_W_per_m_K": 2.9, "conductivity_by_axis_within_one_100_nm_grain_W_per_m_K": {"a": 2.7, "b": 2.6, "c": 3.3}, "frequency_below_which_heat_is_carried_in_100_nm_grains_cm-1": {"50%": 91, "90%": 387}, "percent_of_heat_by_the_lowest_three_branches_in_100_nm_grains": 79, "lattice_thermal_diffusivity_mm2_per_s": 1.0, "isochoric_heat_capacity_MJ_per_m3_K": 3.54, "heat_carriers": {"median_free_path_nm": 20, "median_speed_km_per_s": 3.9, "median_lifetime_ps": 4.2, "percent_of_heat_capacity_that_carries_half_the_heat": 0.58}, "frequency_below_which_heat_is_carried_cm-1": {"50%": 74, "90%": 329}, "percent_of_heat_by_frequency_cm-1": {"0 to 100": 67, "100 to 200": 19, "200 to 300": 3, "300 to 400": 4, "400 to 500": 1, "500 to 600": 3, "over 600": 3}, "percent_of_heat_by_branch": {"1": 17, "2": 45, "3": 22, "4": 1, "5": 1, "6": 1, "7 to 48": 14}, "modes_that_carry_the_most_heat": [{"branch": 2, "at": "q = (0, 1/7, 1/9)", "equivalent_wavevectors": 4, "frequency_cm-1": 47, "speed_km_per_s": 4.2, "lifetime_ps": 23, "percent_of_heat": 4.1}, {"branch": 2, "at": "q = (1/9, 0, −1/9)", "equivalent_wavevectors": 2, "frequency_cm-1": 38, "speed_km_per_s": 4.2, "lifetime_ps": 40, "percent_of_heat": 4.1}, {"branch": 2, "at": "q = (0, 1/7, 0)", "equivalent_wavevectors": 2, "frequency_cm-1": 35, "speed_km_per_s": 4.2, "lifetime_ps": 36, "percent_of_heat": 4.0}, {"branch": 2, "at": "q = (1/9, 1/7, 0)", "equivalent_wavevectors": 4, "frequency_cm-1": 48, "speed_km_per_s": 4.2, "lifetime_ps": 18, "percent_of_heat": 3.2}, {"branch": 1, "at": "q = (1/9, 0, −1/9)", "equivalent_wavevectors": 2, "frequency_cm-1": 37, "speed_km_per_s": 4.7, "lifetime_ps": 24, "percent_of_heat": 3.0}, {"branch": 3, "at": "q = (0, 0, 1/9)", "equivalent_wavevectors": 2, "frequency_cm-1": 56, "speed_km_per_s": 7.0, "lifetime_ps": 10, "percent_of_heat": 2.8}, {"branch": 3, "at": "q = (1/9, 0, 0)", "equivalent_wavevectors": 2, "frequency_cm-1": 52, "speed_km_per_s": 6.5, "lifetime_ps": 11, "percent_of_heat": 2.6}, {"branch": 3, "at": "q = (0, 1/7, 0)", "equivalent_wavevectors": 2, "frequency_cm-1": 55, "speed_km_per_s": 6.5, "lifetime_ps": 8.0, "percent_of_heat": 2.2}], "heat_capacity_weighted_anharmonic_linewidth_percent_of_frequency": 4.9, "that_linewidth_without_four_phonon_scattering_percent": 2.2, "cubic_forces_at_classical_thermal_displacements_percent_of_harmonic": 18, "four_phonon_percent_of_heat_carrying_phonons_scattering": 17, "tunnelling_percent_of_conductivity": null}, "ground_state": {"method": "r²SCAN", "program": "dft", "energy_above_hull_meV_per_atom": 0, "magnetic_order": "antiferromagnetic"}, "notes_on_the_results": {"notes": ["The conductivity would be 24% higher without four-phonon scattering, and unchanged in the relaxation-time approximation.", "Our own correction for the longest sound waves, which phono3py's mesh samples poorly, gives 13% of the conductivity.", "The grains' walls are taken to scatter every phonon. The conductivity in grains includes 0.51 W/(m K) of tunnelling, which was calculated again with the walls' scattering added to the modes' widths. The values by axis within one grain include tunnelling.", "Tunnelling isn't calculated again for the mean values without four-phonon scattering and with one isotope of each element, but is held at 0.51 W/(m K).", "By the fitted force constants, the lowest optical mode at Γ is 150 cm⁻¹, with 64% of its kinetic energy on Ru, 19% on Li (14% on Li2) and 17% on O (12% on O1); and the lowest mode of the waves that double the cell, at q = (0, 1/2, 0), is 84 cm⁻¹, with 65% of its kinetic energy on Ru and 31% on O (20% on O2 and 10% on O1). A mode can be low because its atoms are heavy, so these shares needn't show which atom is held most loosely.", "At 300 K its phonons are strongly damped. Heat then also shifts their frequencies, which is left out, and can change the value by a third or more.", "A separate calculation of its harmonic spectrum, by frozen waves, found no imaginary mode at its own wavevectors.", "The remaining notes are on the crystal's structure and ground state.", "Without a U, the gap in r²SCAN of a compound with moments on an open d shell can be several times too narrow.", "The ground state leaves out spin–orbit coupling, which is strong on Ru, and can change or remove the moments, and with them the order and any gap."]}, "run_times": {"this_property": ["Drawing of randomly displaced supercells: 3 s on 4 vCPUs (AMD EPYC).", "r²SCAN single point, 50 runs (spin-polarised): from 27 s (96 atoms, 12 k-points) to 99 s (160 atoms, 12 k-points) on 16 vCPUs (AMD EPYC), summing to 43 min.", "PBEsol+U single point (32 atoms, 36 k-points, spin-polarised): 12 s on 4 vCPUs (AMD EPYC).", "PBEsol+U single point (32 atoms, 144 k-points, spin-polarised): 19 s on 16 vCPUs (AMD EPYC).", "PBEsol+U relaxation (32 atoms, 36 k-points, spin-polarised, 7 steps): 13 s on 16 vCPUs (AMD EPYC).", "PBEsol+U single point with band energies, 3 runs (32 atoms, 144 k-points, spin-polarised): from 17 s (bands at 17 k-points) to 26 s (bands at 70 k-points) on 16 vCPUs (AMD EPYC), summing to 65 s.", "PBEsol+U DFPT permittivity and Born charges with their ground state (32 atoms, 60 k-points, further k-points of its own for the field's response, spin-polarised): 53 s on 16 vCPUs (AMD EPYC).", "phono3py and FourPhonon, phonon Boltzmann transport with three-phonon scattering and randomly sampled four-phonon processes, after a fit of force constants to given forces (16 atoms, 567 three-phonon q-points): 6.6 min on 16 vCPUs (AMD EPYC).", "Together these used 14 vCPU-hours."]}}